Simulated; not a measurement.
{"film": "amorphous In–Al oxide (In:Al = 2:1)", "defect": "an oxygen vacancy", "series": "Oxygen vacancies in amorphous In–Al oxide (In:Al = 2:1), from site to site", "method": "Plane-wave PAW DFT in our DFT code, at the one k-point (¼, ¼, ¼) and at the film's own fixed lattice. r²SCAN found the structures, with the middle of a smooth cutoff at 330 eV in the searches and then at 540 eV. HSE06, DD-PBE0 and HISS are single points at those structures, at 510 eV. DD-PBE0 has 1/ε∞ = 0.284 of exact exchange, by the film's calculated ε∞, and HISS is a double range-separated hybrid. An even number of electrons was relaxed without spin, and then tested for a lower magnetic state in r²SCAN, but in the hybrids only at saddles with a narrow gap. \"HSE06, relaxed\" is no single point, but has each structure converged again in HSE06. At each charge DFT relaxed starting structures about the site, and for a full shell that stayed there a learned potential proposed more. The lowest form at the site was taken, which needn't be the lowest in the cell. Where hops were searched, it then settled, step by step, into any lower minimum that it reaches with its electrons kept, either over less than 0.2 eV or, if that minimum is no hop away, by a way no higher than its lowest hop. Values are for the settled form unless they say otherwise. A vacancy lies at that O site of the perfect film which is left over when all O are matched to those by the least movement, so it can move while trapped electrons stay on some of the same metals. An ionised one often settles at another site, and its main level then includes that move. Annealing, which wasn't done, would let an ionised one find lower sites and the glass close up further about it, and so raise its levels. Where no other start held two electrons, some moved metals or an O by 1 to 3 Å to make room for them, and how fast such a form arises is unknown. A formation energy has the Fermi level at the conduction edge, counts O from ½O₂ and H from ½H₂ at rest, and has Kumagai and Oba's correction for a charge's images. A level (q/q′) is the Fermi level at which those charges tie. Levels are counted from the same method's conduction edge in the perfect cell, with its atoms at rest, so a negative one is in the gap and a positive one in the band. That edge is at Γ, from a 2×2×2 mesh. Electrons that spread over more than a quarter of the atoms are the band's, and give no value. Atoms' shares and charges, lengths and harmonic wavenumbers are r²SCAN's. A free energy adds the ideal gas and three modes for each atom that comes or goes, and no other change in the film's vibrations or edges. To see whether the glass itself had relaxed, each full shell's form was undone, with any missing O put back in the best of up to 25 holes. A form one hop away wasn't, and may include such a gain. It's the end of one of the lowest few hops, and others may end lower. A metal counts as bonded to O and to H within 2.65 and 2.45 Å for In and 2.35 and 2.2 Å for Al. A bond to O is broken or made if it passes that by 0.15 Å on both sides. Coordinates are in Å from the O, the vacant site, the H or the middle of two H.", "film's_making": "The film is modelled by 6 cubic and periodic cells of 150 atoms, with no surface and no hydrogen of their own. They're fully oxidised (In at +3, Al at +3), so no cation dopes them, and they have no carriers. A learned potential cooled each from a melt, at 30 K/ps from 1,900 to 700 K, at no pressure. Its cations began mixed at random, and cells so small can't show whether they would separate. r²SCAN relaxed the cells to zero pressure, though a cube keeps a shear stress, mostly of 1 to 2 GPa, and aged them: it put a vacancy (neutral, and +2) or a proton at each O, or a hydride beside each metal atom, relaxed, undid that and relaxed again, and kept forms that were over 0.04 eV lower with no O–O or metal–metal bond. A wider search can still find lower ones. A sputtered or ALD film isn't made so, and its structure may differ.", "known_errors": "A random sample of defects was repeated, across some tens of amorphous oxides of In or Sn with various other cations. At the same structures, 34 r²SCAN levels differed in VASP by 0.03 eV, and 70 formation energies by 0.05 (root mean squares; 2 and 4% of the gap). From each method's conduction edge, 136 levels lay on average 0.53 eV higher in r²SCAN than in the RPA with G₀W₀'s edge, and 0.38 higher in HSE06 (20 and 14% of G₀W₀'s gap). DD-PBE0's and HISS's differed from the RPA's by 2 and 4% of it (root mean squares), though their gaps are 19 and 23% wider. None of those was a one-electron level, or that of a hydroxyl's own search. The following tests are of the same methods in amorphous In–Ga–Zn oxides, and not in this film. At 34 sites r²SCAN's search was repeated with twice the effort and another seed. Of their 60 forms, 49 kept their energy within 0.05 eV. Seven came out lower, by up to 0.4 eV (about 30% of r²SCAN's gap), and four higher, by up to 0.75. Forms in five compositions were relaxed again in cells eight times as large, in r²SCAN at the lower cutoff and with no new search. Some bare vacancies then gave their electrons to the band, and fell by 0.4 to 1.5 eV (30% of r²SCAN's gap or more), so the small cell can hold forms that a film wouldn't. They were all three neutral ones whose filled level lay within 0.3 eV of the conduction edge, three of 13 from there to 0.7, and seven of nine at +1 within 0.6, but none of 13 deeper forms. With electrons kept at the defect, 39 levels moved by 0.05 eV (root mean square; 4% of that gap), and 81 formation energies by 0.06, but 20 others, in which more than five atoms move over 0.5 Å, by 0.18 (15%). Where the ionised vacancy barely stays at its site, how far it settles depends on the search. ", "lab_check": "Nothing that this method gives for defects in this film has been checked against measurements. Against six measured amorphous oxides with Sn or Mg, HSE06's gaps were on average 31% too narrow, and HISS's and DD-PBE0's 12 and 15% off (root mean squares). What follows is of the same method in oxides of In, Ga and Zn alone. We found no measured thermodynamic level or formation energy of this defect in an amorphous film, so those and their trends with composition are unchecked. In crystalline ZnO, each method makes the vacancy deep, with no stable +1 charge, as is observed. Its filled level's depth there was 32% (1.0 eV) less than its absorption peak's energy in HSE06, which misses our bar of 0.8 eV, and 9 to 11% less in DD-PBE0 and HISS. With no bar set, 53 neutral vacancies' filled levels in amorphous InGaZnO₄ were compared with the mean optical depths of states in two sorts of transistor, which were put down to vacancies only by comparison with DFT. On average HSE06's were 17 and 31% too shallow, DD-PBE0's 36 and 13% too deep, and HISS's within 15%. HSE06's gap of amorphous InGaZnO₄ is 21% under measured ones, and DD-PBE0's and HISS's are 8 to 9% over.", "cell": {"atoms": "In40 Al20 O90", "side_Å": 12.34, "film's_density_g/cm³": 5.73}, "site": "cell 6, site 69 (In4), an O that was chosen at random, apart from its cell's others", "that_O_in_the_perfect_film": {"its_metals_(and_how_many_O_each_has)": "In at 2.08 Å (5 O), In at 2.16 Å (6 O), In at 2.30 Å (6 O), In at 2.38 Å (5 O)", "Bader_charge_e": -1.28, "electron's_potential_energy_over_the_mean_at_O_eV": -0.34, "atoms_within_3.5_Å_xyz": "O 0.00 0.00 0.00; In 1.88 -0.69 -0.58; In -0.69 0.67 -1.93; In -0.45 1.88 1.25; In -2.06 -0.89 0.79; O -0.69 -2.32 1.35; O -0.49 2.64 -0.74; O -2.44 1.16 0.84; O 2.34 1.61 -0.72; O -2.51 -1.06 -1.24; O -0.33 0.67 2.93; In 0.46 -1.26 2.71; O -0.30 -1.33 -2.79; O 1.63 -2.71 -1.31; Al -1.57 -2.29 -2.11"}, "cell's_gap_eV": {"r²SCAN": 1.68, "HSE06": 2.71, "DD-PBE0": 3.74, "HISS": 3.68, "HSE06, relaxed": 2.76}, "calculated_static_permittivity_in_the_correction": 13.7, "charges": [{"charge": "+2", "starting_structures": "27, of which 19 went to another place or bonding", "has_settled_at_another_O_site": {"its_metals_(and_how_many_O_each_has)": "Al at 1.84 Å (4 O), In at 2.13 Å (6 O), In at 2.15 Å (5 O)", "Bader_charge_e": -1.45, "electron's_potential_energy_over_the_mean_at_O_eV": 0.24}, "from_the_chosen_site_Å": 5.13, "film's_change": {"furthest_move": "O by 2.86 Å", "move_over_0.5_Å": "4 O, 2 In and 1 Al", "bonds_broken": "5 In–O and 2 Al–O", "bonds_made": "8 In–O and 2 Al–O"}, "atoms_within_3.5_Å_xyz": "In -1.87 -0.09 -0.72; O -0.81 -1.89 -0.95; O -2.02 -0.59 1.28; O 0.66 2.29 -0.65; Al 0.30 -2.62 0.14; O 1.96 -2.08 -0.07; O -1.11 0.12 -2.73; In 0.65 1.36 -2.57; O -0.26 1.08 2.77; O 2.50 0.29 -1.62; In 0.93 2.44 1.50; O 2.20 0.81 1.93; Al -1.71 0.11 2.82; In 3.34 0.03 0.30; O -0.07 -2.86 1.87", "formation_energy_eV": {"r²SCAN": 2.37, "HSE06": 2.49, "DD-PBE0": 3.42, "HISS": 3.57, "HSE06, relaxed": 2.54}, "of_which_the_images'_correction_in_r²SCAN_eV": 0.28, "formation_energy_at_the_chosen_site,_before_it_settles_eV": {"r²SCAN": 4.04, "HSE06": 4.22, "DD-PBE0": 5.19, "HISS": 5.44, "HSE06, relaxed": 4.29}}, {"charge": "+1", "starting_structures": "3, of which 1 gave electrons to the conduction band", "trapped_electrons": {"of_the_highest_filled_level": "In with 5 O has 18% (and gains 0.29 e), In with 5 O has 13% (and gains 0.21 e)", "closest_of_those_metals": "In–In at 3.06 Å, against 3.20 in the perfect film"}, "has_settled_at_another_O_site": {"its_metals_(and_how_many_O_each_has)": "In at 2.07 Å (6 O), In at 2.09 Å (4 O), In at 2.20 Å (5 O)", "Bader_charge_e": -1.28, "electron's_potential_energy_over_the_mean_at_O_eV": -0.1}, "from_the_chosen_site_Å": 3.02, "film's_change": {"furthest_move": "O by 1.90 Å", "move_over_0.5_Å": "1 O and 2 In", "bonds_broken": "2 In–O", "bonds_made": "4 In–O"}, "trapped_electrons'_Kohn–Sham_level_eV": {"r²SCAN": -0.36, "HSE06": -0.76, "DD-PBE0": -1.63, "HISS": -1.22, "HSE06, relaxed": -1.03}, "formation_energy_eV": {"r²SCAN": 3.21, "HSE06": 3.22, "DD-PBE0": 3.74, "HISS": 4.06, "HSE06, relaxed": 3.23}, "of_which_the_images'_correction_in_r²SCAN_eV": 0.1}, {"charge": "0", "starting_structures": "35", "trapped_electrons": {"of_the_highest_filled_level": "In with 4 O has 19% (and gains 0.54 e), In with 5 O has 18% (and gains 0.52 e)", "closest_of_those_metals": "In–In at 2.83 Å, against 3.20 in the perfect film"}, "film's_change": {"furthest_move": "O by 1.17 Å", "move_over_0.5_Å": "1 O and 2 In", "bonds_broken": "2 In–O", "bonds_made": "3 In–O"}, "atoms_within_3.5_Å_xyz": "In 1.71 -0.59 -0.65; O -0.24 0.03 1.97; In -0.59 0.50 -1.89; In -1.97 -0.90 0.99; In -0.54 1.94 1.39; O -0.54 2.60 -0.61; O -0.61 -2.51 1.07; O -2.36 -1.11 -1.10; O -2.47 1.16 0.91; O 2.35 1.66 -0.77; In 0.56 -1.74 2.59; O -0.38 -1.50 -3.01; O 1.61 -2.68 -1.35", "trapped_electrons'_Kohn–Sham_level_eV": {"r²SCAN": -0.5, "HSE06": -1.01, "DD-PBE0": -1.9, "HISS": -1.49, "HSE06, relaxed": -1.13}, "formation_energy_eV": {"r²SCAN": 3.08, "HSE06": 2.78, "DD-PBE0": 2.85, "HISS": 3.17, "HSE06, relaxed": 2.78}, "a_lower_form_one_hop_away": {"hop": "the vacancy moves", "barrier_in_r²SCAN_eV": 0.51, "formation_energy_eV": {"r²SCAN": 2.79, "HSE06": 2.52, "DD-PBE0": 2.58, "HISS": 2.89, "HSE06, relaxed": 2.54}}}], "level_(+2/0)_from_the_conduction_edge_eV": {"r²SCAN": 0.35, "HSE06": 0.15, "DD-PBE0": -0.29, "HISS": -0.2, "HSE06, relaxed": 0.12}, "that_level_with_the_lower_forms_one_hop_away_eV": {"r²SCAN": 0.21, "HSE06": 0.02, "DD-PBE0": -0.42, "HISS": -0.34, "HSE06, relaxed": 0.0}, "stable_charge_at_the_conduction_edge,_before_any_hop": {"r²SCAN": "+2", "HSE06": "+2", "DD-PBE0": "0", "HISS": "0", "HSE06, relaxed": "+2"}, "those_methods_agree_on_it": false, "levels_with_every_charge_at_the_chosen_site_eV": {"(+2/0)": {"r²SCAN": -0.48, "HSE06": -0.72, "DD-PBE0": -1.17, "HISS": -1.13, "HSE06, relaxed": -0.75}}, "notes": ["At charge +2, the film doesn't go back once the defect is undone, but in r²SCAN stays 0.20 eV over where it began.", "At charge +1, in r²SCAN, the highest filled level lies over the conduction edge or within 0.6 eV of it, so in a larger cell the band may take its electrons.", "In relaxed HSE06, the other charge is the stable one after that hop."], "note_on_the_runs": "A run of rough relaxations has up to four, with the time of all and the steps of the longest.", "run_times": ["rough r²SCAN relaxations of a search, in our DFT code, 42 runs (149 to 150 atoms): 47 to 970 s each on 4 vCPUs (AMD EPYC, AMD EPYC 9755, Intel Xeon).", "relaxations with a learned potential, and not DFT, 2 runs (149 atoms): 8 s each on one shared H100.", "r²SCAN relaxation and single point, in our DFT code, 7 runs (149 to 150 atoms): 174 to 371 s each on 8 vCPUs (AMD EPYC 9755, Intel Xeon).", "single points in HSE06, DD-PBE0, HISS, with the search for lower states, in our DFT code, 5 runs (149 to 150 atoms): 34 to 112 s each on one H100.", "HSE06 relaxation and single point, in our DFT code, 5 runs (149 to 150 atoms): 29 to 58 s each on one H100.", "the molecule O₂ in each method, in our DFT code (2 atoms): 44 s on one H200.", "r²SCAN force constants by finite differences, in our DFT code (150 atoms): 167 s on 8 vCPUs (Intel Xeon).", "single points in r²SCAN, HSE06, DD-PBE0, HISS, with the search for lower states, in our DFT code (150 atoms): 85 s on one H100.", "single points in HSE06, with the search for lower states, in our DFT code (150 atoms): 27 s on one H100."]}